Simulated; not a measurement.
{"formula": "CuGaCOCl4", "space_group": "P-1", "property": "band gap", "method": {"name": "HSE06, without phonons or spin–orbit coupling, but for the values that name the coupling", "program": "dft"}, "notes": ["HSE06's band edges were sought on its k-mesh, at points where the ground state's bands lie at or near their edges, and where its own levels pointed to a narrower gap. So a place that symmetry doesn't fix is usually taken from those bands, and is only rough.", "Coordinates of k are in the reciprocal axes of the conventional cell.", "The remaining notes are on the crystal's structure and ground state.", "r²SCAN binds monovalent Cu in halides too weakly against divalent Cu and the metal, by 0.3 to 0.5 eV for each Cu atom in our tests against measurement. So it makes the real CuCl, CuBr and CuI unstable, and halides with less Cu too stable."], "caution": "The crystal's structure or ground state is in some doubt; see the notes after the results.", "structure": {"cell": {"a": 6.909, "b": 6.66, "c": 8.466, "alpha": 69.74, "beta": 84.82, "gamma": 86.34}, "sites": [["Cu", "2i", 0.2426, 0.0258, 0.2264], ["Ga", "2i", 0.2497, 0.2183, 0.761], ["C", "2i", 0.2639, 0.2937, 0.2271], ["O", "2i", 0.2852, 0.4559, 0.237], ["Cl", "2i", 0.017, 0.1828, 0.6112], ["Cl", "2i", 0.2118, 0.5053, 0.8215], ["Cl", "2i", 0.2561, 0.9245, 0.9883], ["Cl", "2i", 0.4794, 0.7903, 0.3949]], "relaxed_in": "r²SCAN+rVV10", "starting_structure": "a calculated one from the Materials Cloud three-dimensional crystals database, as copied in the data set Massive Atomic Diversity"}, "values": {"band_gap_eV": 5.11, "gap_type": "indirect, but nearly direct", "valence_top_at": "near k = (−0.34, 0.11, 0.08)", "conduction_bottom_at": "Γ", "least_direct_gap_eV": 5.13, "least_direct_gap_at": "Γ", "band_gap_with_spin_orbit_eV": 5.1}, "ground_state": {"method": "r²SCAN+rVV10", "program": "dft", "energy_above_hull_meV_per_atom": 75, "band_gap_eV": 3.74, "magnetic_order": "none"}, "notes_on_the_results": {"notes": ["The gap with spin–orbit coupling is HSE06's, less the 0.01 eV that the coupling takes from the gap in r²SCAN on this structure.", "The remaining notes are on the crystal's structure and ground state.", "The crystal's relaxation moved far from the starting structure."], "on_the_method": {"known_error": "In our tests on crystals other than halides to which it gave 4 to 6 eV, HSE06 missed 14 measured band gaps by 0.4 eV on average, nearly always too narrow, and 28 edges of absorption by as much, either way."}}, "run_times": {"this_property": ["HSE06 single point with band energies (16 atoms, 18 k-points, bands at 8 k-points): 32 s on 16 vCPUs (AMD EPYC).", "r²SCAN single point (16 atoms, 32 k-points): 17 s on 4 vCPUs (AMD EPYC).", "r²SCAN single point (16 atoms, 120 k-points): 14 s on 16 vCPUs (AMD EPYC).", "r²SCAN single point with band energies, 2 runs (16 atoms, 32 k-points): 11 s (bands at 45 k-points) and 19 s (bands at 105 k-points) on 16 vCPUs (AMD EPYC).", "r²SCAN+SOC single point with band energies (16 atoms, 32 k-points, with a search for the band edges over many further k-points): 22 s on 16 vCPUs (AMD EPYC).", "Together these used 27 vCPU-minutes.", "Of these, the runs added for a study of the band edges with spin–orbit coupling (methods run: r²SCAN, r²SCAN+SOC) used 19 vCPU-minutes.", "A calculation may also rest on runs that weren't added for it."]}}